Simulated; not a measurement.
{"formula": "K2LiInAs2", "space_group": "Cmce", "property": "point defect", "of": {"defect": "Mg on In's site"}, "method": {"name": "r²SCAN+rVV10 supercell at one k-point, searched from several starting structures in PBEsol, corrected for its size, and set against HSE06's band edges", "program": "VASP 6.6.1, with our DFT code for the band edges and the permittivity, and pydefect 0.10.1 for the correction", "known_error": "Twenty-four acceptors' levels were 0.26 eV from measured ones on average, and mostly too deep; formation energies were 0.5 eV off for Schottky and Frenkel pairs, nearly all in halides, and a like calculation of neutral oxygen vacancies was 0.8 eV off."}, "notes": ["Charges from +1 to −1 were calculated, in a supercell of 48 atoms whose images lie 11.9 Å apart. There, at one mean-value k-point, away from Γ, VASP relaxed nine defect structures with PBEsol, and then, with r²SCAN+rVV10, the best at each charge that the defect held. A relaxation stops, often at its first step in the second functional, once it is predicted to gain under 4 meV more in the first or 8 meV in the second, and that gain is counted. One that runs out of steps may have up to 50 meV left. The size correction (after Kumagai and Oba) uses a static permittivity of 9.0 to 14.0 by axis.", "Only the nearest neighbours are listed, so longer bonds may be left out.", "The remaining notes are on the crystal's structure and ground state.", "The gap in r²SCAN+rVV10 is typically 20 to 30% too narrow, by our tests."], "caution": "Some of these results are doubtful; see the notes after them.", "values": {"host_band_gap_eV": 1.42, "stable_charges": [0, -1], "transition_levels": [{"charges": "0/-1", "above_valence_band_eV": 0.07, "below_conduction_band_eV": 1.35, "kind": "shallow acceptor"}], "formation_energy_with_fermi_level_at_valence_band_top_eV": {"0": 0.53, "-1": 0.6}, "formation_energy_with_fermi_level_in_mid_gap_eV": -0.11, "growth_for_these_energies": {"favours_the_defect": "most", "chemical_potentials_from_elements_at_0_K_eV": {"Mg": -1.34, "In": -1.1}, "in_equilibrium_with": ["solid Li₃As from the Materials Project", "solid K₅As₄ from the Materials Project", "solid KLi₂As from the Materials Project", "solid KMgAs from the Materials Project"]}}, "structure": {"cell": {"a": 12.818, "b": 15.461, "c": 6.367}, "sites": [["K", "8e", 0.25, 0.1766, 0.25], ["K", "8f", 0, 0.1741, 0.7263], ["Li", "8d", 0.3805, 0, 0], ["In", "8d", 0.1319, 0, 0], ["As", "8e", 0.25, 0.3987, 0.25], ["As", "8f", 0, 0.0984, 0.2312]], "relaxed_in": "r²SCAN+rVV10", "starting_structure": "a measured one from the Crystallography Open Database"}, "ground_state": {"method": "r²SCAN+rVV10", "program": "our DFT code", "energy_above_hull_meV_per_atom": 0, "magnetic_order": "none"}, "notes_on_the_results": {"notes": ["Aligned by the mean electrostatic potential, HSE06's valence-band top lies 0.18 eV below r²SCAN+rVV10's, and its conduction-band bottom 0.08 eV above r²SCAN+rVV10's, whose gap is 1.15 eV with the supercell's settings. Unless it is said below, a deep level stays put while those edges move, so its depth changes by that edge's shift.", "The level (0/−1) is shallow: no deeper state of its hole was found by a search that began in PBEsol, and a hydrogen-like model with a calculated band mass of 0.65 free-electron masses binds it by roughly 0.066 eV.", "At a charge of −1, it has 4 As at 2.70 Å, 3 Li at 3.15 to 3.19 Å and 1 In at 3.27 Å, where In had 4 As at 2.70 Å, 3 Li at 3.19 Å and 1 In at 3.38 Å.", "With the Fermi level at the valence-band top, the formation energy is 1.36 eV at a charge of +1. By these runs that charge is never stable, and in a larger cell the defect may not keep it.", "With the Fermi level less than 0.82 eV below the conduction-band bottom its energy is below zero, so it would form until it had pushed the Fermi level back."]}, "run_times": {"this_property": ["Our DFT code, r²SCAN single point (24 atoms, 16 k-points): 22 s on 4 vCPUs (AMD EPYC).", "Our DFT code, r²SCAN single point (24 atoms, 72 k-points): 12 s on 16 vCPUs (AMD EPYC).", "Our DFT code, r²SCAN single point with band energies (24 atoms, 16 k-points, bands at 31 k-points): 12 s on 16 vCPUs (AMD EPYC).", "Our DFT code, r²SCAN single point with band energies, 3 runs (24 atoms, 16 k-points): from 27 s (bands at 9 k-points) to 31 s (bands at 5 k-points) on 4 vCPUs (AMD EPYC), summing to 86 s.", "Our DFT code, HSE06 single point with band energies (24 atoms, 45 k-points, bands at 1 k-point): 5.1 min on 32 vCPUs (AMD EPYC).", "Our DFT code, r²SCAN single point with band energies (24 atoms, 45 k-points, bands at 4 k-points): 12 s on 16 vCPUs (AMD EPYC).", "Our DFT code, r²SCAN DFPT Γ-point phonons, permittivity and Born charges with their ground state (24 atoms, 45 k-points, further k-points of its own for the field's response): 2.9 min on 16 vCPUs (AMD EPYC).", "pydefect, finite-size charge corrections, 8 runs: 2 to 3 s each on 4 vCPUs (Intel Xeon), summing to 19 s.", "Its runs, timed or not, include those on the perfect crystal, and any on an element, but not those behind its hull of competing phases."]}}